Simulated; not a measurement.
{"layers_of": "CH3C", "formula": "C2H3", "series": "Only the coverage changes.", "face": "θ-CuAl₂(101)", "about": "Part of a network of reactions for the thermal atomic layer deposition of CuAl2 on itself. The slab was cut from the crystal at rev-vdW-DF2's lattice (a = 6.044, c = 4.870 Å), and is 6.3 Å thick, with its lowest 42% of atoms held and Al and Cu outermost. In rev-vdW-DF2 its surface energy is 20% above that of the lowest face that was tried, (001), at chemical potentials midway between those of the film's equilibria with its two neighbouring solids. In rev-vdW-DF2's tests of this slab with Cl, CO and an adatom, a finer k-mesh than the energies' moved an energy of adsorption by up to 0.03 eV (2.5%), a wider cell (where the site was the same) by 0.01 eV (1.1%), and more held layers by 0.11 eV (10.4%), where the percentages are of those energies' mean size. By rev-vdW-DF2's static energies this ending would take up more Al even at the film's Al-poor limit, so a lone fragment here binds to a face that would probably be partly covered. The film is taken to be this form of the crystal, though it may grow in another, or be amorphous.", "method": "Plane-wave PAW DFT in our DFT code. rev-vdW-DF2 made the structures and vibrations, from starts that learned potentials proposed, and r²SCAN+rVV10, optB88-vdW and RPBE are single points on those structures. optB88-vdW is close kin to rev-vdW-DF2, so their agreement shows little. RPBE has no dispersion, so it binds large fragments too weakly, to the slab and to each other. A star marks what is adsorbed. Energies are electronic, with no zero-point energy unless they say so. PET-MAD ran with D3 dispersion. The slab is Al48Cu24, with its lowest 30 atoms held, in a cell of 1.41 nm² by 22.5 Å, with a dipole correction. Its k-mesh is 2×2 shifted for structures and 3×3 shifted for energies, which are extrapolated from a Gaussian smearing of 0.2 eV. Each energy had a search for lower electronic states. rev-vdW-DF2's also tested for a magnet, and the other methods have spin only where it found one. Each layer is the lowest that was found with every copy whole and touching the slab, and with no atom of the slab over about 1.8 Å from its site. It has to repeat with the cell, so an order that doesn't fit is missed. Copies may not come within bonding distance, of about 1.25 single bonds, except by metal, Si or B atoms, or as bare P. Nothing here tests a layer against breaking up, or against a compound of the film.", "known_errors": ["Against 9 binding energies of H, O and small molecules on Ru, Rh and Ir, derived from measurements, the mean absolute error was 0.33 eV (29% of the mean size) in rev-vdW-DF2, 0.49 (43%) in r²SCAN+rVV10, 0.33 (29%) in optB88-vdW and 0.29 (25%) in RPBE. In rev-vdW-DF2, all of them were too strong. RPBE's error is mostly that of NH₃ and two alkanes, which it binds too weakly or not at all. In rev-vdW-DF2, 7 differences between them of over 0.2 eV (0.61 on average) were 25% off, and 100% had the right sign. So rev-vdW-DF2 missed our pass mark (0.2 eV and 25%, with differences under 50% off and 85% right in sign). Trends between faces are barely tested. No measured case had a halogen, a precursor or a large ligand, or was on Mo or a compound.", "Against the 7 densest layers seen in vacuum on Ru and Rh, the mean absolute error was 0.10 of a layer (17% of the mean size) in rev-vdW-DF2, 0.14 (23%) in r²SCAN+rVV10, 0.10 (17%) in optB88-vdW and 0.08 (14%) in RPBE. Ours end where one more molecule binds by under 30 kT, partly at assumed temperatures, and Cl's and Br's were 56% and 31% too dense in rev-vdW-DF2, though slow sticking may limit the measured ones. Against 2 measured falls of binding with coverage on Ru, the mean absolute error was 0.18 eV (41% of the mean size) in rev-vdW-DF2, 0.15 (34%) in r²SCAN+rVV10, 0.18 (40%) in optB88-vdW and 0.07 (16%) in RPBE. So rev-vdW-DF2 met our pass mark (20% in the layers, and 0.2 eV and 50% in the falls). No measured case was of a large ligand, or on Mo or a compound.", "For 42 random fragments and faces, a search twice as long from another seed differed by 0.010 eV a copy on average over 216 counts (4% of their mean change with coverage), and 0.24 at worst, where no atom of the slab had moved by over 0.8 Å. Where one had, it was 0.037 eV a copy on average over 69 counts (11% of their mean change with coverage), and 0.23 at worst.", "In 54 random cases with no spin in the narrower cells, VASP's r²SCAN+rVV10 gave the changes in a copy's mean energy with coverage within 0.011 eV of this program's on average (2.4% of their mean size), and 0.05 eV at worst."], "search": "At each count the learned potential PET-MAD began 64 to 128 relaxations, of ordered and random arrangements and of changes to the lowest. Another learned potential also ranked the lowest, with short anneals. DFT relaxed up to 5 of each count, and a lower one may exist.", "reaction": "2 CH4(g) → CH3C* + 2.5 H2(g)", "how_to_read": "A further copy's energy is the mean for those added since the row before. Structures have z from the clean slab's highest atom, and leave out H. Distances between copies leave out H. Only the last listed copy vibrates, with everything else still, and it needn't be a typical one.", "clean_face_in_rev-vdW-DF2": {"sides_Å": [[12.09, 0.0], [-3.02, 11.64]], "repeats_of_its_smallest_cell": 6, "work_function_eV": 4.6, "highest_atoms_Å": "Cu -0.02 5.92 -2.20; Cu 6.03 5.92 -2.20; Cu 3.01 2.04 -2.20; Cu 9.05 2.04 -2.20; Cu 9.05 9.81 -2.20; Cu 3.01 9.81 -2.20; Al 10.03 4.37 -1.84; Al 3.99 4.37 -1.84; Al 0.96 0.49 -1.84; Al 7.01 0.49 -1.84; Al 7.01 8.26 -1.84; Al 0.96 8.26 -1.84; Al 2.02 5.88 -0.70; Al 8.06 5.88 -0.70; Al 5.04 2.00 -0.70; Al 11.09 1.99 -0.70; Al -1.00 9.76 -0.70; Al 5.04 9.76 -0.70; Cu 0.02 4.31 -0.32; Cu 6.06 4.31 -0.31; Cu 3.04 0.43 -0.31; Cu 9.08 0.42 -0.32; Cu 9.08 8.19 -0.32; Cu 3.04 8.19 -0.32; Al 4.68 6.40 0.00; Al -1.36 6.40 0.00; Al 7.71 2.52 0.00; Al 1.66 2.52 0.00; Al 1.66 10.29 0.00; Al 7.71 10.28 0.00"}, "layers": [{"copies": 1, "per_nm²": 0.7, "each_further_copy_eV": {"rev-vdW-DF2": 2.45, "r²SCAN+rVV10": 2.66, "optB88-vdW": 2.39, "RPBE": 3.17, "range": "0.78 eV, 29% of their mean size (0.27 eV without RPBE)", "signs": "agree"}, "in_rev-vdW-DF2": {"copies_by_their_bonds": {"C to 3 Al and 1 Cu": 1}, "bonds_to_the_slab_Å": {"C–Al": "1.98 to 2.12", "C–Cu": "2.33"}, "mean_bader_charge_e": -1.92, "work_function_eV": 4.48, "largest_move_of_a_slab_atom_Å": 0.57, "the_last_copy's_wavenumbers_cm-1": "134 146 189 277 370 567 928 981 1010 1344 1417 1422 2872 2919 2958", "structure_Å": "C 8.42 4.45 0.19; C 8.93 4.50 1.66"}}, {"copies": 4, "per_nm²": 2.8, "mean_of_all_copies_eV": {"rev-vdW-DF2": 2.37, "r²SCAN+rVV10": 2.58, "optB88-vdW": 2.27, "RPBE": 3.03}, "in_rev-vdW-DF2": {"copies_by_their_bonds": {"C to 2 Al and 1 Cu": 3, "C to 4 Al": 1}, "bonds_to_the_slab_Å": {"C–Al": "1.94 to 2.17", "C–Cu": "2.01 to 2.07"}, "to_the_nearest_other_copy_Å": "3.31", "mean_bader_charge_e": -1.69, "work_function_eV": 4.3, "largest_move_of_a_slab_atom_Å": 0.91, "the_last_copy_is_bonded": "C to 4 Al", "the_last_copy's_wavenumbers_cm-1": "129 199 211 287 467 520 892 992 1004 1355 1400 1441 2842 2888 2920", "structure_Å": "C 3.26 6.51 0.65; C 3.02 6.14 2.10; C 9.29 9.65 1.07; C 9.48 9.44 2.56; C 3.02 9.77 1.17; C 2.95 9.59 2.67; C 6.09 8.65 0.14; C 6.41 8.10 1.59"}}, {"copies": 6, "per_nm²": 4.3, "mean_of_all_copies_eV": {"rev-vdW-DF2": 2.37, "r²SCAN+rVV10": 2.57, "optB88-vdW": 2.27, "RPBE": 3.03}, "in_rev-vdW-DF2": {"copies_by_their_bonds": {"C to 2 Al and 1 Cu": 4, "C to 3 Al": 1, "C to 4 Al": 1}, "bonds_to_the_slab_Å": {"C–Al": "1.93 to 2.14", "C–Cu": "2.00 to 2.07"}, "to_the_nearest_other_copy_Å": "3.28 to 4.47", "mean_bader_charge_e": -1.73, "work_function_eV": 4.23, "largest_move_of_a_slab_atom_Å": 1.31, "the_last_copy_is_bonded": "C to 2 Al and 1 Cu", "the_last_copy's_wavenumbers_cm-1": "123 135 145 355 370 457 971 982 1064 1339 1413 1419 2889 2937 2943", "structure_Å": "C 3.42 5.91 0.21; C 3.53 5.30 1.64; C 9.12 9.69 1.18; C 9.29 9.40 2.66; C 3.05 9.67 1.17; C 2.94 9.36 2.65; C 0.03 5.65 1.17; C 0.00 5.40 2.66; C 6.11 8.56 0.11; C 6.37 7.93 1.53; C 9.48 1.82 1.02; C 9.68 1.63 2.50"}}, {"copies": 8, "per_nm²": 5.7, "mean_of_all_copies_eV": {"rev-vdW-DF2": 2.36, "r²SCAN+rVV10": 2.56, "optB88-vdW": 2.26, "RPBE": 3.03}, "in_rev-vdW-DF2": {"copies_by_their_bonds": {"C to 2 Al and 1 Cu": 6, "C to 3 Al and 1 Cu": 1, "C to 4 Al": 1}, "bonds_to_the_slab_Å": {"C–Al": "1.94 to 2.17", "C–Cu": "1.97 to 2.21"}, "to_the_nearest_other_copy_Å": "3.33 to 3.53", "mean_bader_charge_e": -1.68, "work_function_eV": 4.23, "largest_move_of_a_slab_atom_Å": 1.12, "the_last_copy_is_bonded": "C to 2 Al and 1 Cu", "the_last_copy's_wavenumbers_cm-1": "127 142 149 337 368 495 966 989 1055 1338 1413 1420 2879 2925 2938", "structure_Å": "C 3.37 6.04 0.22; C 3.44 5.55 1.70; C 6.07 8.63 0.14; C 6.38 8.05 1.57; C -0.02 5.63 1.16; C -0.06 5.33 2.64; C 2.96 1.80 1.21; C 2.87 1.37 2.65; C 9.28 9.59 1.04; C 9.55 9.28 2.50; C 2.93 9.64 1.15; C 2.80 9.28 2.61; C 6.25 2.93 0.94; C 6.28 3.07 2.47; C 9.56 1.70 1.03; C 9.81 1.47 2.50"}}, {"copies": 10, "per_nm²": 7.1, "mean_of_all_copies_eV": {"rev-vdW-DF2": 2.36, "r²SCAN+rVV10": 2.58, "optB88-vdW": 2.25, "RPBE": 3.05}, "in_rev-vdW-DF2": {"copies_by_their_bonds": {"C to 2 Al and 1 Cu": 5, "C to 3 Al and 1 Cu": 2, "C to 2 Al and 2 Cu": 1, "C to 3 Al": 1, "C to 4 Al": 1}, "bonds_to_the_slab_Å": {"C–Al": "1.95 to 2.24", "C–Cu": "2.00 to 2.25"}, "to_the_nearest_other_copy_Å": "3.38 to 3.67", "mean_bader_charge_e": -1.73, "work_function_eV": 3.99, "largest_move_of_a_slab_atom_Å": 1.72, "the_last_copy_is_bonded": "C to 2 Al and 1 Cu", "the_last_copy's_wavenumbers_cm-1": "155 170 206 336 402 491 946 995 1051 1337 1410 1426 2906 2948 2957", "structure_Å": "C 3.48 6.79 0.78; C 3.23 6.56 2.26; C 4.17 10.41 0.76; C 4.56 10.23 2.22; C -0.41 8.40 0.24; C 0.29 8.62 1.59; C 9.99 1.58 0.99; C 9.95 1.49 2.54; C 1.21 3.06 1.02; C 1.32 3.34 2.52; C 4.20 0.89 0.87; C 4.12 0.64 2.40; C 6.96 3.19 1.06; C 6.66 3.44 2.54; C 9.69 5.11 0.21; C 9.97 4.94 1.75; C 8.75 10.15 1.23; C 8.91 10.06 2.74; C 7.01 7.20 1.19; C 7.11 7.20 2.70"}}, {"copies": 12, "per_nm²": 8.5, "mean_of_all_copies_eV": {"rev-vdW-DF2": 2.48, "r²SCAN+rVV10": 2.67, "optB88-vdW": 2.38, "RPBE": 3.3}, "in_rev-vdW-DF2": {"copies_by_their_bonds": {"C to 2 Al and 1 Cu": 6, "C to 3 Al and 1 Cu": 5, "C to 1 Al; C to 4 Al": 1}, "bonds_to_the_slab_Å": {"C–Al": "1.94 to 2.47", "C–Cu": "1.93 to 2.22"}, "to_the_nearest_other_copy_Å": "2.96 to 3.29", "mean_bader_charge_e": -1.75, "work_function_eV": 3.97, "largest_move_of_a_slab_atom_Å": 1.64, "the_last_copy_is_bonded": "C to 3 Al and 1 Cu", "the_last_copy's_wavenumbers_cm-1": "186 252 307 345 417 540 940 977 1004 1341 1411 1426 2870 2945 2991", "structure_Å": "C 4.61 0.22 1.02; C 4.30 0.25 2.51; C 6.96 6.82 1.22; C 6.88 6.73 2.76; C 9.96 1.68 1.05; C 10.06 1.40 2.53; C 5.93 10.30 0.82; C 5.04 10.57 2.03; C 3.61 7.13 1.11; C 3.62 7.41 2.61; C 9.19 8.77 1.26; C 9.56 8.73 2.74; C 0.51 5.54 1.12; C 0.49 5.27 2.63; C 1.10 1.02 0.10; C 0.85 0.36 1.46; C 0.19 8.75 0.06; C 0.61 8.77 1.58; C 6.71 3.13 0.89; C 6.53 3.10 2.45; C 9.20 4.84 0.15; C 9.63 4.76 1.65; C 3.38 4.09 0.02; C 3.67 4.06 1.55"}}, {"copies": 14, "per_nm²": 9.9, "mean_of_all_copies_eV": {"rev-vdW-DF2": 2.59, "r²SCAN+rVV10": 2.76, "optB88-vdW": 2.49, "RPBE": 3.47}, "in_rev-vdW-DF2": {"copies_by_their_bonds": {"C to 3 Al and 1 Cu": 6, "C to 2 Al and 1 Cu": 5, "C to 1 Al; C to 4 Al": 1, "C to 4 Al": 1, "C to 1 Al; C to 3 Al and 1 Cu": 1}, "bonds_to_the_slab_Å": {"C–Al": "1.96 to 2.52", "C–Cu": "1.95 to 2.34"}, "to_the_nearest_other_copy_Å": "3.07 to 3.34", "mean_bader_charge_e": -1.77, "work_function_eV": 3.72, "largest_move_of_a_slab_atom_Å": 1.56, "the_last_copy_is_bonded": "C to 2 Al and 1 Cu", "the_last_copy's_wavenumbers_cm-1": "225 269 312 318 399 547 938 977 1011 1345 1420 1442 2899 2978 2998", "structure_Å": "C 9.48 1.83 1.25; C 9.52 1.84 2.77; C 6.29 7.07 1.18; C 6.26 7.04 2.73; C 9.62 8.98 0.90; C 9.67 8.83 2.45; C 0.37 0.79 0.11; C 0.58 0.54 1.65; C 6.43 0.67 0.25; C 6.74 0.46 1.77; C 3.57 9.09 1.14; C 3.33 8.59 2.56; C 0.43 3.81 0.75; C 0.34 3.94 2.30; C 9.31 5.56 0.14; C 9.39 5.27 1.68; C 0.62 10.50 1.03; C 0.54 10.40 2.54; C 6.56 3.68 0.87; C 6.20 3.71 2.37; C 3.08 5.86 -0.04; C 3.23 5.37 1.44; C -0.08 7.59 -0.45; C 0.45 7.32 0.99; C 3.35 1.91 1.21; C 3.37 1.84 2.73; C 6.83 10.39 1.17; C 6.80 10.42 2.70"}}], "denser_layers": "With 15 copies PET-MAD's relaxations left no such layer: two copies came within bonding distance (32 starts). DFT didn't try that count. So the last row is where the search ended, and a real layer may saturate before or after it.", "lower_structures": ["In rev-vdW-DF2, with 10 in the cell, a start in which one of the slab's atoms left its site ended 0.61 eV a cell lower, so that layer is at best metastable."], "doubts": ["Some of these results are doubtful; see the notes after them."], "notes_on_the_results": {"doubts": ["With 4, 6, 8, 10, 12, 14 in the cell, atoms of the slab move by up to 1.7 Å, which the listed structures don't show. So those energies include a lifting of atoms or a rebuilding of the face, which wasn't searched for itself. They can lie several eV a cell above the lowest, so no further copy's energy is listed between such a row and the next."]}, "run_times": ["a search for a fragment's layers with the learned potential PET-MAD (162 atoms): 5,739 s on 16 vCPUs (Intel Xeon).", "anneals by molecular dynamics, and relaxations with a learned potential, and not DFT, 7 runs (77 to 142 atoms): 92 to 181 s each on one shared H100.", "relaxations with a learned potential, and not DFT, 7 runs (77 to 142 atoms): 1 to 4 s each on one shared H100.", "rev-vdW-DF2 relaxation of a slab in our DFT code, 31 runs (72 to 142 atoms): 43 to 316 s each on 16 vCPUs (AMD EPYC, Intel Xeon).", "rev-vdW-DF2 single point on a slab in our DFT code, with a search for lower electronic states, 9 runs (72 to 142 atoms): 18 to 1,260 s each on 16 vCPUs (AMD EPYC, Intel Xeon).", "r²SCAN+rVV10 single point on a slab in our DFT code, with a search for lower electronic states, 8 runs (72 to 142 atoms): 116 to 347 s each on 16 vCPUs (AMD EPYC, Intel Xeon).", "optB88-vdW single point on a slab in our DFT code, with a search for lower electronic states, 8 runs (72 to 142 atoms): 28 to 92 s each on 16 vCPUs (AMD EPYC, Intel Xeon).", "RPBE single point on a slab in our DFT code, with a search for lower electronic states, 8 runs (72 to 142 atoms): 21 to 77 s each on 16 vCPUs (AMD EPYC, Intel Xeon).", "rev-vdW-DF2 force constants of an adsorbate by finite differences in our DFT code, 7 runs (77 to 142 atoms): 437 to 1,391 s each on 16 vCPUs (AMD EPYC, Intel Xeon)."]}